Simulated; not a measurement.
{"series": "Wet etching by HF, with 3 further water molecules: MO(OH)₂–OMO(OH)₂", "what_changes": "the element M", "about": "These values are gathered from the members' own records, and the series may have further members that aren't given here. A pair of members is compared in the methods that have both. The methods disagree on it if two put it in opposite orders, each by more than any stated margin, and it's otherwise too close to tell if one is within that margin. Signs are counted likewise. A percentage is null where the mean size is within the margin. Agreement between methods doesn't show that they're right.", "quantities": [{"quantity": "the free-energy barrier at 25 °C, in kJ/mol, as the largest rise from the separate reactants, their complex or an intermediate", "methods_and_checks": ["Each cluster is a free molecule, whose name gives the bond that breaks after a dash, or as atoms 1 and 2 of its SMILES, and one step's rate isn't a film's etch rate. The functionals' values are def2-TZVPD single points by PySCF 2.15.1, in SMD water unless another continuum is named, on B3LYP-D4's structures, which a learned potential proposed, and with B3LYP-D4's vibrations. Any CCSD(T) is Psi4 1.11's DLPNO, with MP2's correction to the basis limit and ωB97M-V's solvation. The separate reactants are the cluster alone, and the etchant with its waters, each at 1 mol/L but for water, which is pure. Every method's barrier is along the path whose top is the lowest found by ωB97M-V, though it may start from a minimum beside that path, and every method's highest free energy is on that same path, which needn't be the lowest by the other methods. These calculations missed their check against measurements. ωB97M-V's barriers are 13 kJ/mol (17%) off on average for molecules in water, and order 49 of 53 clearly different pairs rightly, but its differences are about as far off as the measured ones are large. Against films' etch rates it's 27 kJ/mol (30%) off for Si, Ge and their compounds, and 44 (54%) too low for metals' oxides. It orders only 24 of 35 clear pairs of films rightly, and wrongly makes nitride faster than silica in dilute HF, and Ge slower than Si in H₂O₂.", "A metal starts with at most four neighbours here, fewer than it has in many solids, and so may react far more easily than its film. Its levels include its uptake of water, which is taken to be fast, so they aren't like for like with a nonmetal's. It can take up only the case's own few waters, which it shares with any second metal, so it may still have too few."], "members": [{"member": "VO(OH)₂–OVO(OH)₂", "note": "Binding first. Its record lists a doubt.", "ωB97M-V": 43.8, "PBE0-D3(BJ)": 57.8, "r²SCAN-D4": 52.6, "LC-ωPBE-D3(BJ)": 44.0, "ωB97M-V in C-PCM": 67.9}, {"member": "NbO(OH)₂–ONbO(OH)₂", "note": "Binding first.", "ωB97M-V": 37.2, "PBE0-D3(BJ)": 28.6, "r²SCAN-D4": 31.3, "LC-ωPBE-D3(BJ)": 33.5, "ωB97M-V in C-PCM": 42.6}, {"member": "TaO(OH)₂–OTaO(OH)₂", "note": "Binding first.", "ωB97M-V": 73.5, "PBE0-D3(BJ)": 67.0, "r²SCAN-D4": 63.3, "LC-ωPBE-D3(BJ)": 72.1, "ωB97M-V in C-PCM": 77.9}], "agreement": {"margin": 4.0, "all methods": {"on_each_member's_sign": {"agree": 3, "disagree": 0}, "on_each_pair's_order": {"agree": 3, "disagree": 0}}, "PBE0-D3(BJ) against ωB97M-V": {"on_each_member's_sign": {"agree": 3, "disagree": 0}, "on_each_pair's_order": {"agree": 3, "disagree": 0}, "mean_difference": -0.367, "mean_absolute_difference_as_percent_of_the_mean_size": 18.8, "mean_absolute_difference_in_changes_between_members_as_percent_of_their_mean_size": 62.3}, "r²SCAN-D4 against ωB97M-V": {"on_each_member's_sign": {"agree": 3, "disagree": 0}, "on_each_pair's_order": {"agree": 3, "disagree": 0}, "mean_difference": -2.43, "mean_absolute_difference_as_percent_of_the_mean_size": 16.1, "mean_absolute_difference_in_changes_between_members_as_percent_of_their_mean_size": 52.3}, "LC-ωPBE-D3(BJ) against ωB97M-V": {"on_each_member's_sign": {"agree": 3, "disagree": 0}, "on_each_pair's_order": {"agree": 3, "disagree": 0}, "mean_difference": -1.63, "mean_absolute_difference_as_percent_of_the_mean_size": 3.4, "mean_absolute_difference_in_changes_between_members_as_percent_of_their_mean_size": 10.7}, "ωB97M-V in C-PCM against ωB97M-V": {"on_each_member's_sign": {"agree": 3, "disagree": 0}, "on_each_pair's_order": {"agree": 3, "disagree": 0}, "mean_difference": 11.3, "mean_absolute_difference_as_percent_of_the_mean_size": 21.9, "mean_absolute_difference_in_changes_between_members_as_percent_of_their_mean_size": 54.3}}}, {"quantity": "the path's highest free energy above the separate reactants at 25 °C, in kJ/mol", "methods_and_checks": ["Each cluster is a free molecule, whose name gives the bond that breaks after a dash, or as atoms 1 and 2 of its SMILES, and one step's rate isn't a film's etch rate. The functionals' values are def2-TZVPD single points by PySCF 2.15.1, in SMD water unless another continuum is named, on B3LYP-D4's structures, which a learned potential proposed, and with B3LYP-D4's vibrations. Any CCSD(T) is Psi4 1.11's DLPNO, with MP2's correction to the basis limit and ωB97M-V's solvation. The separate reactants are the cluster alone, and the etchant with its waters, each at 1 mol/L but for water, which is pure. Every method's barrier is along the path whose top is the lowest found by ωB97M-V, though it may start from a minimum beside that path, and every method's highest free energy is on that same path, which needn't be the lowest by the other methods. These calculations missed their check against measurements. ωB97M-V's barriers are 13 kJ/mol (17%) off on average for molecules in water, and order 49 of 53 clearly different pairs rightly, but its differences are about as far off as the measured ones are large. Against films' etch rates it's 27 kJ/mol (30%) off for Si, Ge and their compounds, and 44 (54%) too low for metals' oxides. It orders only 24 of 35 clear pairs of films rightly, and wrongly makes nitride faster than silica in dilute HF, and Ge slower than Si in H₂O₂.", "A metal starts with at most four neighbours here, fewer than it has in many solids, and so may react far more easily than its film. Its levels include its uptake of water, which is taken to be fast, so they aren't like for like with a nonmetal's. It can take up only the case's own few waters, which it shares with any second metal, so it may still have too few."], "members": [{"member": "VO(OH)₂–OVO(OH)₂", "ωB97M-V": 43.8, "PBE0-D3(BJ)": 48.8, "r²SCAN-D4": 43.2, "LC-ωPBE-D3(BJ)": 43.1, "ωB97M-V in C-PCM": 67.9}, {"member": "NbO(OH)₂–ONbO(OH)₂", "ωB97M-V": -15.5, "PBE0-D3(BJ)": 0.2, "r²SCAN-D4": -16.5, "LC-ωPBE-D3(BJ)": -9.6, "ωB97M-V in C-PCM": -37.5}, {"member": "TaO(OH)₂–OTaO(OH)₂", "ωB97M-V": -52.8, "PBE0-D3(BJ)": -32.2, "r²SCAN-D4": -53.1, "LC-ωPBE-D3(BJ)": -53.5, "ωB97M-V in C-PCM": -89.0}], "agreement": {"margin": 4.0, "all methods": {"on_each_member's_sign": {"agree": 2, "disagree": 0, "too_close_to_tell": 1}, "on_each_pair's_order": {"agree": 3, "disagree": 0}}, "PBE0-D3(BJ) against ωB97M-V": {"on_each_member's_sign": {"agree": 2, "disagree": 0, "too_close_to_tell": 1}, "on_each_pair's_order": {"agree": 3, "disagree": 0}, "mean_difference": 13.8, "mean_absolute_difference_as_percent_of_the_mean_size": 36.8, "mean_absolute_difference_in_changes_between_members_as_percent_of_their_mean_size": 16.1}, "r²SCAN-D4 against ωB97M-V": {"on_each_member's_sign": {"agree": 3, "disagree": 0}, "on_each_pair's_order": {"agree": 3, "disagree": 0}, "mean_difference": -0.633, "mean_absolute_difference_as_percent_of_the_mean_size": 1.7, "mean_absolute_difference_in_changes_between_members_as_percent_of_their_mean_size": 0.7}, "LC-ωPBE-D3(BJ) against ωB97M-V": {"on_each_member's_sign": {"agree": 3, "disagree": 0}, "on_each_pair's_order": {"agree": 3, "disagree": 0}, "mean_difference": 1.5, "mean_absolute_difference_as_percent_of_the_mean_size": 6.5, "mean_absolute_difference_in_changes_between_members_as_percent_of_their_mean_size": 6.8}, "ωB97M-V in C-PCM against ωB97M-V": {"on_each_member's_sign": {"agree": 3, "disagree": 0}, "on_each_pair's_order": {"agree": 3, "disagree": 0}, "mean_difference": -11.4, "mean_absolute_difference_as_percent_of_the_mean_size": 73.4, "mean_absolute_difference_in_changes_between_members_as_percent_of_their_mean_size": 62.4}}}, {"quantity": "the free energy of the whole reaction with the neutral reagent, between separate molecules with no explicit water at 25 °C, in kJ/mol", "methods_and_checks": ["Each cluster is a free molecule, whose name gives the bond that breaks after a dash, or as atoms 1 and 2 of its SMILES, and one step's rate isn't a film's etch rate. The functionals' values are def2-TZVPD single points by PySCF 2.15.1, in SMD water unless another continuum is named, on B3LYP-D4's structures, which a learned potential proposed, and with B3LYP-D4's vibrations. Any CCSD(T) is Psi4 1.11's DLPNO, with MP2's correction to the basis limit and ωB97M-V's solvation. The separate reactants are the cluster alone, and the etchant with its waters, each at 1 mol/L but for water, which is pure.", "Against eight measured equilibria, ωB97M-V's net reactions are 28 kJ/mol (109%) too favourable for the four in which HF replaces a borate's OH, and 6 (47%) off on average for the rest.", "Against the NBS tables (Wagman et al., J. Phys. Chem. Ref. Data 11, Suppl. 2, 1982), ωB97M-V in SMD hydrates a lone HF 14 kJ/mol (43%) too weakly, and a water 4 kJ/mol (16%) too strongly, which by itself makes the side with HF too high."], "members": [{"member": "VO(OH)₂–OVO(OH)₂", "ωB97M-V": -22.8, "PBE0-D3(BJ)": -17.9, "r²SCAN-D4": -22.4, "LC-ωPBE-D3(BJ)": -24.2, "CCSD(T)": -8.3, "ωB97M-V in C-PCM": -19.0}, {"member": "NbO(OH)₂–ONbO(OH)₂", "ωB97M-V": -31.3, "PBE0-D3(BJ)": -27.1, "r²SCAN-D4": -32.3, "LC-ωPBE-D3(BJ)": -31.7, "CCSD(T)": -17.0, "ωB97M-V in C-PCM": -24.3}, {"member": "TaO(OH)₂–OTaO(OH)₂", "ωB97M-V": -27.2, "PBE0-D3(BJ)": -24.6, "r²SCAN-D4": -29.8, "LC-ωPBE-D3(BJ)": -27.6, "CCSD(T)": -17.4, "ωB97M-V in C-PCM": -20.1}], "agreement": {"margin": 4.0, "all methods": {"on_each_member's_sign": {"agree": 3, "disagree": 0}, "on_each_pair's_order": {"agree": 1, "disagree": 0, "too_close_to_tell": 2}}, "PBE0-D3(BJ) against ωB97M-V": {"on_each_member's_sign": {"agree": 3, "disagree": 0}, "on_each_pair's_order": {"agree": 2, "disagree": 0, "too_close_to_tell": 1}, "mean_difference": 3.9, "mean_absolute_difference_as_percent_of_the_mean_size": 14.4, "mean_absolute_difference_in_changes_between_members_as_percent_of_their_mean_size": 27.1}, "r²SCAN-D4 against ωB97M-V": {"on_each_member's_sign": {"agree": 3, "disagree": 0}, "on_each_pair's_order": {"agree": 2, "disagree": 0, "too_close_to_tell": 1}, "mean_difference": -1.07, "mean_absolute_difference_as_percent_of_the_mean_size": 4.9, "mean_absolute_difference_in_changes_between_members_as_percent_of_their_mean_size": 35.3}, "LC-ωPBE-D3(BJ) against ωB97M-V": {"on_each_member's_sign": {"agree": 3, "disagree": 0}, "on_each_pair's_order": {"agree": 2, "disagree": 0, "too_close_to_tell": 1}, "mean_difference": -0.733, "mean_absolute_difference_as_percent_of_the_mean_size": 2.7, "mean_absolute_difference_in_changes_between_members_as_percent_of_their_mean_size": 11.8}, "CCSD(T) against ωB97M-V": {"on_each_member's_sign": {"agree": 3, "disagree": 0}, "on_each_pair's_order": {"agree": 2, "disagree": 0, "too_close_to_tell": 1}, "mean_difference": 12.9, "mean_absolute_difference_as_percent_of_the_mean_size": 47.5, "mean_absolute_difference_in_changes_between_members_as_percent_of_their_mean_size": 55.3}, "ωB97M-V in C-PCM against ωB97M-V": {"on_each_member's_sign": {"agree": 3, "disagree": 0}, "on_each_pair's_order": {"agree": 2, "disagree": 0, "too_close_to_tell": 1}, "mean_difference": 5.97, "mean_absolute_difference_as_percent_of_the_mean_size": 22.0, "mean_absolute_difference_in_changes_between_members_as_percent_of_their_mean_size": 38.8}}}]}